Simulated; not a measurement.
{"material": "amorphous Ag₂₄As₂₄Se₅₂", "family": "selector and phase-change alloys", "design": {"base": "Se", "second": "As", "second_percent": 24, "third": "Ag", "third_percent": 24, "fourth": null, "fourth_percent": 0}, "nominal_atomic_percent": {"Ag": 24.0, "As": 24.0, "Se": 52.0}, "method": "One cell of this glass, which learned potentials quenched from the melt and DFT then relaxed. One cell's values scatter about the glass's. The melts were cooled under a load, which was chosen to bring six trial glasses near their measured densities. So fast a quench leaves more disorder than a real glass has, and the composition may really crystallise or unmix. VASP then calculated the cells in r²SCAN+rVV10 at one k-point, without spin. A cell counts as relaxed if no force is over 0.15 eV/Å. A learned potential proposes how the ions follow a strain or a field, and directions in which it slides are pinned. That can leave one cell's modulus a fifth too high. The moduli are Voigt's averages, an upper bound. Neighbours are counted within 0.4 Å of the sum of their covalent radii but not across four-membered rings, and their means are over the atoms. The mean bond length averages each kind of bond's median. The formation energy is from the elements' crystals and molecules, whose runs had their own cutoff and k-meshes, with no correction. The electrons' responses are plain r²SCAN's. The spectrum is of independent electrons on a finer mesh, with the empty bands raised by HSE06's shift. Tauc's line is fitted where α is 100,000 to 400,000 per cm. The index is at 1550 nm, from that spectrum alone. The index leaves out the defects' absorption, below the Tauc gap or under 0.25 eV in r²SCAN. A nearly gapless cell's index can be a fifth from the others'.", "check_against_measurements": {"summary": "Against measurements on chalcogenide films and glasses, this method's mean error, and its root-mean-square error in a change, were: density 3% low and 4% (32 cases, and 1 with no value); Young's modulus 14% low and 20% (32 cases); index 7% high and 11% (18 cases); dielectric constant κ 4% high and 24% (8 cases, and 2 with no value); Tauc gap 22% low and 29% (27 cases). Over amorphous materials of all sorts, they were 1% high and 2% for 50 bond lengths, and 1% high and 13% for 53 coordination numbers. Between like materials the Tauc gap did no better than predicting no change. There were too few cases to judge dielectric constant κ. No formation energy or thermal conductivity was compared.", "properties": {"density": {"bar": "met", "least_change_taken_as_resolved": "10%"}, "Young's modulus": {"bar": "missed, with an error in a change of 20%, against a bar of 13% and 44% for predicting no change", "least_change_taken_as_resolved": "22%"}, "refractive index": {"bar": "missed, with an error in a change of 11%, against a bar of 3.5% and 22% for predicting no change", "least_change_taken_as_resolved": "13%"}, "mean bond length": {"bar": "missed, with an error in a change of 2.7% among films, against a bar of 2% and 22% for predicting no change", "least_change_taken_as_resolved": "4%"}, "mean coordination number": {"bar": "missed, with an error in a change of 13% (15% among films), against a bar of 10% and 69% for predicting no change", "least_change_taken_as_resolved": "17%"}}, "failed": {"Tauc gap, between like materials": "an error in a change of 29%, against a bar of 9% and 24% for predicting no change"}}, "atoms_in_the_cell": {"Ag": 24, "As": 24, "Se": 52}, "density_g_per_cm3": 5.6, "youngs_modulus_gpa": 26.091, "mean_coordination": 3.64, "mean_bond_length_angstrom": 2.615, "formation_energy_ev_per_atom": -0.047, "bulk_modulus_gpa": 27.245, "shear_modulus_gpa": 9.732, "failures": [], "structure_from_the_learned_potential": {"cubic_cell_side_angstrom": 13.443, "positions_angstrom": {"Ag": [[8.669, 0.629, 5.355], [1.206, 12.855, 6.564], [10.767, 5.921, 1.495], [0.154, 6.197, 5.27], [7.285, 8.957, 10.368], [8.724, 13.396, 12.235], [9.47, 10.708, 13.212], [0.483, 7.948, 2.631], [11.341, 7.476, 3.771], [6.234, 6.296, 4.999], [5.352, 4.094, 11.839], [5.674, 4.717, 8.951], [4.703, 6.673, 12.905], [11.176, 12.437, 4.903], [1.985, 10.972, 8.886], [6.96, 8.471, 1.868], [5.922, 0.856, 12.308], [10.184, 9.877, 7.612], [10.38, 0.863, 1.379], [1.572, 1.118, 3.973], [10.779, 0.656, 8.548], [7.032, 12.564, 1.073], [0.435, 3.12, 9.559], [12.32, 6.678, 8.95]], "As": [[3.0, 4.3, 1.504], [11.872, 8.525, 13.005], [6.81, 3.655, 3.718], [2.141, 13.109, 13.188], [13.265, 9.414, 5.817], [7.393, 12.934, 8.819], [12.92, 2.71, 6.03], [3.197, 8.606, 5.935], [3.172, 1.979, 9.257], [5.138, 10.401, 12.193], [8.834, 4.501, 9.836], [6.888, 10.077, 5.639], [9.423, 10.264, 2.667], [8.609, 6.883, 7.038], [4.912, 0.399, 5.827], [7.204, 4.93, 1.636], [1.291, 11.734, 2.985], [1.935, 5.417, 7.407], [13.428, 3.825, 13.28], [3.682, 8.089, 9.807], [9.962, 4.607, 5.041], [10.949, 2.326, 11.797], [11.651, 12.318, 10.547], [5.708, 1.629, 2.79]], "Se": [[8.543, 6.53, 2.884], [3.553, 3.575, 7.483], [1.316, 8.749, 7.571], [3.834, 2.201, 4.527], [3.309, 8.851, 12.218], [12.788, 8.697, 10.725], [4.036, 12.565, 11.734], [9.045, 2.747, 3.694], [11.961, 4.803, 3.734], [8.569, 1.32, 9.859], [9.113, 9.432, 4.96], [0.887, 3.045, 1.86], [1.215, 5.559, 9.648], [12.475, 1.195, 4.227], [1.026, 10.96, 13.199], [13.347, 1.823, 11.862], [0.561, 12.236, 10.575], [2.033, 9.862, 1.672], [12.444, 11.367, 6.882], [13.235, 1.231, 7.92], [7.317, 4.891, 6.906], [6.982, 8.653, 7.621], [5.439, 2.186, 9.99], [4.591, 2.575, 0.875], [10.758, 3.3, 6.902], [8.18, 8.538, 12.935], [5.21, 6.199, 1.935], [13.205, 6.791, 0.421], [11.767, 9.894, 2.836], [5.578, 8.694, 4.21], [5.687, 6.876, 10.459], [8.177, 11.38, 10.539], [3.027, 13.113, 1.962], [11.284, 12.458, 12.967], [4.482, 10.144, 8.959], [3.494, 0.008, 7.837], [7.713, 1.533, 0.648], [4.049, 6.675, 7.186], [11.079, 3.272, 0.607], [9.967, 7.019, 12.601], [2.564, 11.363, 4.916], [7.969, 4.531, 12.017], [9.125, 12.333, 7.251], [10.816, 9.977, 10.237], [9.248, 12.64, 3.069], [6.626, 1.71, 6.643], [5.545, 10.549, 1.115], [2.761, 4.653, 12.605], [11.667, 7.717, 6.552], [2.345, 7.11, 4.23], [9.408, 6.886, 9.341], [11.204, 4.32, 10.477]]}}, "structure_relaxed_by_dft": {"cubic_cell_side_angstrom": 13.606, "positions_angstrom": {"Ag": [[8.515, 0.53, 5.125], [1.153, 13.021, 7.002], [11.009, 6.132, 1.384], [0.027, 6.018, 5.751], [6.905, 9.453, 10.484], [8.759, 13.598, 12.326], [9.434, 10.941, 13.293], [0.585, 7.846, 2.566], [11.515, 7.676, 3.768], [6.163, 5.905, 5.304], [5.295, 3.748, 12.213], [6.168, 4.638, 9.635], [4.746, 6.612, 12.751], [11.75, 12.812, 5.104], [1.784, 10.818, 9.029], [7.15, 8.525, 1.83], [5.971, 0.799, 12.589], [10.22, 10.107, 7.634], [10.471, 0.9, 1.267], [1.565, 1.567, 3.764], [10.971, 0.48, 8.457], [6.895, 12.366, 1.023], [0.609, 3.071, 9.855], [12.722, 6.756, 8.592]], "As": [[3.185, 4.399, 1.515], [12.067, 8.766, 12.948], [6.862, 3.904, 3.654], [2.118, 13.229, 13.538], [13.483, 9.573, 5.763], [7.54, 13.205, 8.844], [13.087, 2.913, 6.217], [3.195, 8.385, 5.684], [3.339, 2.002, 9.516], [4.992, 10.354, 12.563], [9.253, 4.496, 9.919], [6.973, 9.98, 5.588], [9.398, 10.701, 2.539], [8.844, 6.78, 7.107], [4.804, 0.577, 5.916], [7.328, 4.953, 1.442], [1.152, 11.988, 3.322], [2.157, 5.227, 7.536], [0.008, 3.995, 13.445], [3.601, 8.231, 9.931], [9.965, 4.693, 5.135], [11.226, 2.378, 11.994], [11.846, 12.459, 10.579], [5.624, 1.821, 3.138]], "Se": [[8.734, 6.584, 2.55], [4.053, 3.748, 8.04], [1.38, 8.724, 7.433], [3.782, 2.544, 4.709], [3.113, 8.88, 12.329], [12.959, 8.76, 10.619], [4.017, 12.589, 12.151], [9.053, 2.882, 3.738], [11.968, 5.084, 3.852], [8.852, 1.319, 9.916], [9.226, 9.663, 4.739], [0.885, 3.69, 2.039], [1.202, 5.573, 9.671], [12.671, 1.509, 4.342], [0.773, 11.214, 0.134], [0.015, 1.866, 12.175], [0.593, 12.347, 10.699], [1.803, 10.089, 1.955], [12.586, 11.436, 7.01], [13.378, 1.363, 8.07], [7.485, 4.838, 7.288], [7.683, 8.924, 7.693], [5.643, 1.938, 10.251], [4.616, 2.451, 1.009], [10.85, 3.399, 6.979], [8.248, 8.714, 12.888], [5.386, 6.334, 1.578], [13.295, 6.953, 0.324], [11.598, 9.795, 2.347], [5.88, 8.274, 4.298], [5.727, 7.153, 10.457], [8.273, 11.585, 10.563], [2.889, 13.335, 2.233], [11.294, 12.648, 13.011], [4.468, 10.261, 9.091], [3.541, 0.092, 7.998], [7.747, 1.091, 0.861], [4.135, 6.716, 7.167], [11.19, 3.339, 0.628], [10.086, 7.284, 12.634], [2.405, 11.579, 5.275], [7.859, 4.872, 11.823], [9.183, 12.549, 7.158], [11.012, 10.109, 10.298], [9.964, 12.965, 3.284], [6.723, 1.702, 6.629], [5.397, 10.385, 1.331], [2.749, 4.66, 12.789], [11.715, 8.034, 6.523], [2.118, 6.735, 4.268], [9.87, 6.824, 9.296], [11.58, 4.409, 10.752]]}}, "run_times": ["melt and quench on the learned potential PET-MAD-S 1.6 (with VASP's single points, to correct its pressure), 6 runs (100 atoms): 2,736 to 6,754 s each on 4 vCPUs (AMD EPYC, Intel Xeon).", "r²SCAN+rVV10 relaxation in VASP, 6 runs (100 atoms): 852 to 2,323 s each on 16 vCPUs (AMD EPYC).", "a step, with no result, 4 runs: 130 to 178 s each on 16 vCPUs (AMD EPYC).", "r²SCAN+rVV10 elastic constants in VASP, 6 runs (100 atoms): 1,425 to 4,465 s each on 16 vCPUs (AMD EPYC).", "HSE06 levels in VASP, 4 runs (100 atoms): 399 to 443 s each on 16 vCPUs (AMD EPYC).", "r²SCAN optical spectrum in VASP, 4 runs (100 atoms): 814 to 999 s each on 16 vCPUs (AMD EPYC)."]}